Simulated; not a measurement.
{"formula": "CaRh4Sn6", "space_group": "I-42m", "property": "Mössbauer parameters", "of": {"nucleus": "119Sn"}, "method": {"name": "r²SCAN", "program": "dft", "known_error": "In our tests its isomer shifts missed 27 measured ones by 0.12 mm/s on average, and its splittings were typically a quarter off, and too large for tin(II)."}, "notes": ["The parameters are for atoms at rest. Velocities are for the γ ray of 23.87 keV. The splitting has the sign of eQVzz, for the excited level's tabulated quadrupole moment Q of −132 mb (Stone, IAEA, INDC(NDS)-0833, 2021). A site's number counts its element's sites in the structure's order.", "The isomer shift is against CaSnO₃ or SnO₂, from the density at the nucleus by a straight line that is fitted to the measured shifts of 27 sites. How well it ranks similar crystals hasn't been tested.", "Spin–orbit coupling is left out, which can move the gradients at and beside Sn. In our tests it moved some heavy elements' by next to nothing, and Bi's in Bi₂Se₃ by over half."], "values": {"sites": {"Sn1": {"isomer_shift_mm_per_s": 1.84, "quadrupole_splitting_mm_per_s": -2.43, "Vzz_1e21_V_per_m2": 28.8, "asymmetry": 0.32, "Vzz_axis": "along c"}, "Sn2": {"isomer_shift_mm_per_s": 1.93, "quadrupole_splitting_mm_per_s": 2.09, "Vzz_1e21_V_per_m2": -25.3, "asymmetry": 0.02, "Vzz_axis": "towards a neighbouring Rh"}}, "mean_isomer_shift_mm_per_s": 1.9}, "structure": {"cell": {"a": 6.945, "c": 9.674}, "sites": [["Ca", "2a", 0, 0, 0], ["Rh", "8i", 0.1801, 0.1801, 0.4206], ["Sn", "4c", 0, 0.5, 0], ["Sn", "8i", 0.1687, 0.1687, 0.7023]], "relaxed_in": "r²SCAN", "starting_structure": "a calculated one, made by putting other elements into a structure from the Materials Project or the Crystallography Open Database and relaxing it with the learned potential PET-OMat"}, "ground_state": {"method": "r²SCAN", "program": "dft", "energy_above_hull_meV_per_atom": 0, "magnetic_order": "none"}, "notes_on_the_results": {"notes": ["By Löwdin's projections, Sn1's valence shell holds 1.39 s and 2.60 p electrons, of which the p orbital along the axis of Vzz holds 0.65 electrons, and the two across it 0.97 each on average; Sn2's valence shell holds 1.43 s and 2.60 p electrons, of which the p orbital along the axis of Vzz holds 1.02 electrons, and the two across it 0.79 each on average. These counts move charge from anions to cations, so they compare only between sites with like neighbours, and to about 0.03 electron. In our tests such counts followed large changes of a gradient, but not always those of about 10%. In a few test crystals an s electron was worth about +3.6 mm/s of shift, and a p electron −0.4."]}, "run_times": {"this_property": ["r²SCAN single point with electric field gradients (11 atoms, 9×9×9 k-mesh): 13 s on 16 vCPUs (AMD EPYC).", "r²SCAN single point with electric field gradients (11 atoms, 7×7×7 k-mesh): 23 s on 4 vCPUs (AMD EPYC).", "r²SCAN single point (11 atoms, 7×7×7 k-mesh): 41 s on 4 vCPUs (AMD EPYC).", "Together these used 7.7 vCPU-minutes."]}}